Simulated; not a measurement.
{"material": "amorphous SiO₂/largely crystalline HfO₂ with an oxide layer of 50% Dy and 50% Mg", "family": "dipole layers between amorphous silica and largely crystalline hafnia", "design": {"dopant": "Mg", "codopant": "Dy", "share": 50}, "added_cations_1e14_per_cm2": {"Dy": 3.63, "Mg": 3.63}, "method": "Learned potentials made this structure. NEP89 quenched the two films, and PET-MAD relaxed them, and then, with every mass set to 25 u, melted the middle of the stack at 5000 K, held it at 3200 K for 4.5 ps, cooled it to 1400 K in 9 ps and then to 100 K, and relaxed it. r²SCAN in our DFT code at 500 eV (PAW, Γ point, dipole correction) then relaxed it for up to 12 steps, towards 0.12 eV/Å. Atoms tagged 0 stayed where the potentials put them, and those tagged 2 moved as one body. The undoped stacks' and crystalline oxides' values were calculated beforehand in our DFT code, with the same PAW files. A threshold shift is the vacuum step of a blank, which is the same stack with a layer of HfO₂, less this stack's. The learned potential is poor for open 4f shells, so it melted Y in place of Dy, and only the DFT relaxation tells the two apart. There Dy is trivalent, with its 4f electrons held in the core, so their levels are left out of the gap.", "check_against_measurements": "This method missed its check: for six elements, differences between mean shifts were 0.32 V off, where 0.25 was allowed and predicting no change gives 0.44. That supports a large change's direction, and not its size. The other quantities are unchecked. Measured with Dy alone, in other stacks: about −0.25 V from a 1 nm cap, of which an unknown share reached the interface (Van Elshocht et al., Journal of Vacuum Science and Technology B 27, 209, 2009).", "limits": "There is no silicon channel, gate metal or fixed charge, and the layer was put at the interface by hand. The potentials have no explicit long-range electrostatics. PET-MAD's energies favour large dipoles more than r²SCAN's do, so it probably exaggerates differences between layers. The slab's free faces can set its gap. The melt's height is fixed by an assumed volume for each oxide, which the added thickness mostly repeats.", "note": "This is one small glass. Its step scatters from glass to glass by 0.6 to 1.2 V, depending on the layer, so only the mean of many is a prediction. A state's shares are as our DFT code divides it among the atoms, and another division would give other shares.", "caution": "Some of these results are doubtful; see the notes after them.", "zero_of_the_shifts": "The blank only adds HfO₂ to HfO₂, which should shift nothing, yet its vacuum step lies 0.26 ± 0.05 V from that of the stack with no layer, for an unknown cause. So the zero of these shifts is unsure by about that much, and those from the blank were mostly more negative than the measured ones.", "threshold_shift_of_all_cells_V": {"mean": -0.388, "standard_error": 0.078, "cells": 128, "mean_from_the_stack_with_no_layer": -0.124}, "r2SCAN": {"vacuum_step_hafnia_less_silica_eV": -1.607, "slab_gap_eV": 4.124, "highest_filled_state_shares": {"Si": 0.02, "O": 0.95, "Hf": 0.03, "Dy": 0.0, "Mg": 0.0}, "lowest_empty_state_shares": {"Si": 0.0, "O": 0.43, "Hf": 0.53, "Dy": 0.02, "Mg": 0.01}, "threshold_shift_V": -0.415, "largest_force_left_eV_per_angstrom": 1.05, "dopants": {"Dy": {"effective_coordination_number": 4.9, "oxygen_bond_angstrom": 2.251, "share_of_its_oxygens_on_Si": 0.53, "share_of_its_oxygens_on_Hf": 0.59}, "Mg": {"effective_coordination_number": 4.49, "oxygen_bond_angstrom": 1.992, "share_of_its_oxygens_on_Si": 0.37, "share_of_its_oxygens_on_Hf": 0.79}}, "Si_O_Si_bridges": 40, "oxygens_on_one_Si": 16, "O_O_bonds": 0}, "structure_from_the_learned_potentials": {"cell_angstrom": [10.5, 10.5, 29.0], "elements": "Si O Si O Si O Si Si O O O Si O Si O O O Si O O O O Si O Si O O O O Si O O O O O O Si Si Si Si Si O O O O O Si O O O O O O O O O Si O O O Si Si O O O Si O Si O O Si Si O O Hf Hf O O Hf O Hf O O O O Hf Hf O Hf O Hf O O Hf O O O O O Hf O Hf O O O O Hf O O O O Hf O O Hf O O Hf Hf O O Hf O Hf Hf O Hf O O O Hf O O O Hf O O O O O O Hf Hf O O O Dy Mg O O O O O Mg Dy O Mg O Dy O Mg Dy", "tags": "010100001111110111111101100110010010111010000111100000100001010011010010121221122121122112221112211121211111221211112211122212121221221222121222111111111111111111", "positions_angstrom": [[3.743, 9.258, 7.412], [5.355, 3.153, 11.124], [0.996, 9.025, 6.571], [3.431, 1.475, 10.786], [5.669, 6.847, 7.578], [3.729, 0.395, 7.626], [1.188, 6.043, 6.251], [9.689, 3.949, 6.02], [6.326, 8.342, 12.79], [1.868, 8.078, 12.762], [1.574, 3.294, 15.195], [8.715, 0.912, 9.412], [1.934, 6.839, 10.019], [1.905, 5.304, 10.564], [6.398, 7.084, 9.003], [7.497, 6.336, 13.954], [5.91, 5.549, 12.134], [0.171, 6.196, 15.702], [0.436, 4.729, 10.068], [8.618, 9.914, 9.954], [9.399, 5.23, 15.276], [10.265, 2.871, 12.882], [3.985, 4.706, 6.373], [4.395, 0.206, 13.187], [3.213, 1.042, 12.383], [5.349, 4.508, 5.447], [6.988, 3.467, 7.28], [8.939, 1.891, 10.704], [10.043, 9.291, 12.736], [10.188, 5.199, 8.686], [9.614, 4.097, 7.647], [8.269, 1.02, 13.112], [8.946, 6.193, 8.97], [3.477, 3.138, 6.611], [2.025, 5.399, 12.236], [4.702, 2.614, 8.693], [6.514, 4.184, 11.447], [6.828, 6.816, 12.576], [4.07, 2.856, 10.181], [4.295, 1.884, 7.308], [2.794, 3.085, 16.296], [2.595, 9.152, 6.263], [4.532, 5.652, 7.623], [8.241, 4.316, 5.314], [0.747, 9.041, 8.181], [3.023, 4.155, 10.177], [2.304, 6.658, 13.371], [7.831, 7.066, 11.247], [3.781, 6.907, 13.9], [8.18, 1.117, 6.276], [0.695, 7.567, 5.904], [9.844, 1.242, 8.286], [0.072, 10.287, 6.082], [0.232, 5.026, 5.434], [1.164, 9.248, 10.586], [2.716, 5.594, 5.848], [6.854, 4.629, 6.129], [5.634, 1.477, 6.496], [7.288, 1.22, 8.687], [7.805, 3.616, 12.325], [9.772, 1.103, 6.634], [8.919, 2.313, 12.279], [5.046, 8.304, 7.076], [3.22, 8.6, 8.805], [7.159, 4.755, 10.069], [7.577, 6.293, 9.792], [6.85, 6.189, 6.639], [1.719, 8.37, 9.376], [0.929, 5.877, 7.862], [10.278, 2.436, 5.836], [1.042, 9.339, 12.193], [7.044, 1.832, 7.191], [6.768, 8.57, 19.496], [2.974, 3.093, 21.673], [10.287, 3.416, 16.18], [1.725, 6.585, 23.259], [5.828, 4.84, 23.683], [8.977, 6.675, 18.108], [2.984, 10.2, 19.559], [0.579, 4.836, 23.686], [1.726, 3.088, 23.259], [1.87, 2.691, 17.64], [8.224, 3.087, 21.673], [6.861, 4.538, 19.173], [1.254, 6.21, 14.511], [9.637, 8.335, 22.155], [6.976, 3.088, 23.26], [6.322, 0.946, 15.917], [2.968, 3.075, 19.541], [0.581, 8.336, 23.68], [4.388, 8.34, 22.155], [5.503, 10.089, 21.87], [6.37, 6.657, 18.056], [5.132, 4.987, 17.744], [1.7, 1.412, 19.775], [0.581, 1.338, 23.682], [8.222, 6.591, 21.673], [9.651, 3.17, 18.133], [5.84, 3.313, 13.986], [5.286, 1.25, 17.579], [3.022, 4.841, 23.631], [7.681, 6.5, 19.569], [0.251, 6.584, 21.87], [6.55, 4.951, 16.223], [3.897, 6.63, 17.909], [1.093, 7.121, 18.972], [7.967, 10.099, 19.576], [9.079, 10.072, 17.845], [0.253, 3.088, 21.869], [2.972, 10.087, 21.672], [9.377, 8.501, 19.998], [9.638, 4.836, 22.156], [1.747, 4.66, 19.614], [0.678, 5.234, 16.91], [0.259, 1.189, 18.358], [3.656, 4.425, 16.42], [8.273, 1.341, 23.631], [1.724, 10.086, 23.256], [10.329, 8.352, 18.156], [4.203, 1.259, 20.043], [4.313, 10.061, 17.978], [9.638, 1.338, 22.155], [5.83, 1.338, 23.685], [6.974, 6.589, 23.258], [8.174, 3.118, 19.546], [3.023, 8.338, 23.63], [2.865, 6.433, 19.573], [3.022, 1.34, 23.624], [3.804, 8.344, 20.013], [8.27, 4.839, 23.628], [4.388, 4.839, 22.156], [8.501, 2.848, 15.359], [8.273, 8.338, 23.631], [8.222, 10.089, 21.674], [7.325, 4.251, 14.54], [5.502, 3.088, 21.871], [2.973, 6.588, 21.673], [5.831, 8.341, 23.682], [4.234, 4.873, 19.989], [0.249, 10.087, 21.869], [6.041, 8.403, 15.995], [4.39, 1.338, 22.154], [6.976, 10.088, 23.26], [5.502, 6.59, 21.868], [9.222, 4.888, 20.1], [1.831, 0.203, 12.559], [8.422, 0.747, 15.457], [1.539, 3.469, 13.259], [10.356, 1.35, 16.348], [6.997, 1.365, 18.856], [1.261, 9.854, 18.356], [3.774, 1.792, 16.062], [4.649, 3.02, 18.275], [0.12, 5.275, 18.778], [4.789, 8.754, 14.319], [9.403, 1.287, 19.987], [5.19, 8.236, 18.087], [10.178, 7.692, 16.133], [8.15, 9.558, 11.918], [3.145, 2.432, 13.166], [4.78, 1.841, 14.387], [7.6, 6.924, 16.241]]}, "structure_after_r2SCAN": {"cell_angstrom": [10.5, 10.5, 29.0], "elements": "Si O Si O Si O Si Si O O O Si O Si O O O Si O O O O Si O Si O O O O Si O O O O O O Si Si Si Si Si O O O O O Si O O O O O O O O O Si O O O Si Si O O O Si O Si O O Si Si O O Hf Hf O O Hf O Hf O O O O Hf Hf O Hf O Hf O O Hf O O O O O Hf O Hf O O O O Hf O O O O Hf O O Hf O O Hf Hf O O Hf O Hf Hf O Hf O O O Hf O O O Hf O O O O O O Hf Hf O O O Dy Mg O O O O O Mg Dy O Mg O Dy O Mg Dy", "tags": "010100001111110111111101100110010010111010000111100000100001010011010010121221122121122112221112211121211111221211112211122212121221221222121222111111111111111111", "positions_angstrom": [[3.743, 9.258, 7.412], [5.236, 3.112, 11.086], [0.996, 9.025, 6.571], [3.17, 1.61, 10.689], [5.669, 6.847, 7.578], [3.729, 0.395, 7.626], [1.188, 6.043, 6.251], [9.689, 3.949, 6.02], [5.859, 8.453, 12.076], [2.04, 8.346, 12.699], [1.124, 3.738, 15.055], [8.71, 1.067, 9.483], [1.862, 6.932, 10.016], [1.885, 5.422, 10.574], [6.398, 7.084, 9.003], [6.867, 6.678, 13.758], [5.599, 5.628, 11.786], [-0.166, 6.619, 15.471], [0.435, 4.779, 10.091], [8.638, 10.178, 10.258], [8.996, 5.761, 14.967], [9.941, 3.174, 12.946], [3.985, 4.706, 6.373], [4.124, 0.51, 13.1], [2.89, 1.27, 12.286], [5.349, 4.508, 5.447], [6.988, 3.467, 7.28], [8.866, 2.238, 10.634], [10.027, 9.154, 12.705], [10.188, 5.199, 8.686], [9.614, 4.097, 7.647], [8.091, 1.167, 12.994], [8.946, 6.193, 8.97], [3.477, 3.138, 6.611], [1.98, 5.612, 12.248], [4.702, 2.614, 8.693], [6.325, 4.24, 11.286], [6.445, 6.944, 12.224], [3.955, 2.925, 10.124], [4.295, 1.884, 7.308], [2.299, 3.632, 16.183], [2.595, 9.152, 6.263], [4.532, 5.652, 7.623], [8.241, 4.316, 5.314], [0.747, 9.041, 8.181], [3.015, 4.302, 10.138], [2.281, 6.908, 13.385], [7.777, 6.984, 11.209], [3.752, 7.139, 13.978], [8.18, 1.117, 6.276], [0.695, 7.567, 5.904], [9.844, 1.242, 8.286], [0.072, 10.287, 6.082], [0.232, 5.026, 5.434], [1.167, 9.373, 10.55], [2.716, 5.594, 5.848], [6.854, 4.629, 6.129], [5.634, 1.477, 6.496], [7.288, 1.22, 8.687], [7.488, 3.748, 12.337], [9.772, 1.103, 6.634], [8.683, 2.518, 12.249], [5.046, 8.304, 7.076], [3.22, 8.6, 8.805], [7.091, 4.713, 9.942], [7.564, 6.254, 9.752], [6.85, 6.189, 6.639], [1.712, 8.446, 9.386], [0.929, 5.877, 7.862], [10.278, 2.436, 5.836], [0.977, 9.437, 12.151], [7.044, 1.832, 7.191], [6.173, 9.102, 19.541], [2.359, 3.684, 21.494], [9.726, 3.811, 15.878], [1.11, 7.176, 23.081], [5.214, 5.43, 23.504], [8.496, 7.207, 17.882], [2.376, 10.792, 19.397], [-0.036, 5.426, 23.507], [1.111, 3.678, 23.08], [1.394, 3.234, 17.533], [7.608, 3.677, 21.495], [6.314, 5.266, 18.945], [1.052, 6.638, 14.401], [9.022, 8.926, 21.976], [6.36, 3.678, 23.081], [5.74, 1.425, 15.893], [2.469, 3.689, 19.373], [-0.034, 8.926, 23.501], [3.773, 8.93, 21.976], [4.888, 10.68, 21.691], [5.923, 7.511, 17.611], [4.684, 5.627, 17.478], [1.158, 2.019, 19.674], [-0.034, 1.928, 23.504], [7.608, 7.181, 21.494], [9.073, 3.75, 17.912], [5.27, 3.727, 13.925], [4.718, 1.824, 17.526], [2.407, 5.431, 23.453], [7.162, 7.176, 19.317], [-0.364, 7.174, 21.691], [6.159, 5.488, 16.088], [3.419, 7.199, 17.846], [0.544, 7.678, 18.743], [7.397, 10.65, 19.388], [8.308, 10.418, 17.569], [-0.362, 3.678, 21.69], [2.357, 10.677, 21.493], [8.801, 9.049, 19.783], [9.023, 5.426, 21.978], [1.166, 5.212, 19.409], [0.189, 5.625, 16.696], [-0.242, 1.863, 18.246], [3.156, 4.985, 16.273], [7.658, 1.932, 23.452], [1.109, 10.676, 23.078], [9.792, 8.91, 17.922], [3.64, 1.843, 19.824], [3.783, 10.577, 17.882], [9.023, 1.929, 21.977], [5.215, 1.928, 23.506], [6.359, 7.179, 23.08], [7.593, 3.747, 19.335], [2.408, 8.928, 23.451], [2.256, 6.963, 19.422], [2.407, 1.93, 23.446], [3.197, 8.923, 19.878], [7.654, 5.429, 23.449], [3.773, 5.429, 21.977], [7.948, 3.188, 15.168], [7.658, 8.929, 23.453], [7.607, 10.68, 21.495], [6.79, 4.608, 14.412], [4.887, 3.679, 21.692], [2.358, 7.179, 21.494], [5.216, 8.931, 23.503], [3.641, 5.444, 19.87], [-0.366, 10.677, 21.691], [6.928, 9.451, 14.704], [3.775, 1.928, 21.975], [6.361, 10.678, 23.082], [4.887, 7.18, 21.689], [8.658, 5.463, 19.91], [1.542, 0.407, 12.508], [7.77, 0.91, 15.42], [1.23, 3.763, 13.139], [9.821, 1.804, 16.271], [6.443, 1.946, 18.757], [0.638, 10.463, 18.246], [3.268, 2.331, 16.004], [4.198, 3.673, 18.139], [-0.465, 5.788, 18.518], [4.816, 9.102, 13.846], [8.816, 1.857, 19.788], [4.544, 8.788, 18.387], [9.82, 8.115, 15.928], [8.064, 9.593, 12.15], [2.768, 2.665, 13.038], [4.325, 2.189, 14.363], [7.389, 7.475, 15.865]]}, "notes_on_the_results": {"known_limit": "Where our DFT code holds a lanthanide's 4f shell in the core, it uses pslibrary's PAW files with an added f projector. That projector was set by agreement with VASP, so a repeat in VASP isn't wholly independent. "}, "run_times": ["melt and quench of 2 cells with the learned potential PET-MAD, 64 runs (162 atoms): 2,444 to 7,464 s each on 4 vCPUs (AMD EPYC, Intel Xeon).", "r²SCAN relaxation in our DFT code, 128 runs (162 atoms): 111 to 1,557 s each on 16 vCPUs (AMD EPYC, Intel Xeon).", "HSE06 single point in our DFT code, 4 runs (162 atoms): 434 to 1,188 s each on 16 vCPUs (AMD EPYC, Intel Xeon)."]}